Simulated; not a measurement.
{"formula": "Ag3Zn2", "space_group": "C2/m", "property": "optical response and colour of a metal", "method": {"name": "r²SCAN", "program": "dft", "known_error": "In our tests on 21 metals, its reflectance near 633 nm missed the measured one by 4 percentage points in the median, but by 19 to 28 in copper, TiN and AuAl₂, and in an earlier test by 38 in VN."}, "notes": ["The spectrum is that of independent particles, without local fields or spin–orbit coupling. The free electrons' damping isn't calculated, but taken as 0.1 eV. The transitions between bands are smeared by 0.1 eV, and their lifetimes, which would smooth peaks and dips, are left out.", "A reflectance is a flat surface's at normal incidence, and the colour is that of its mirror reflection in daylight. They and ε are means over polarisations. The film is free-standing and has that mean ε, and the sunlight is AM1.5G. The sphere is far smaller than the wavelength, and a value for a range is a mean over photon energy.", "r²SCAN puts the filled d bands of Ag too high, so any transitions from them begin too low, in a true metal by some tenths of an eV.", "The lowest plasmon is taken as the first energy at which ε₁ rises through zero with an ε₂ under 2, or under 5 if that zero is sharp."], "values": {"unscreened_plasma_energy_of_free_electrons_eV": 8.72, "least_unscreened_plasma_energy_over_polarisations_eV": 7.89, "polarisation_of_plasmon_and_onset": "in the direction in which the crystal conducts best", "lowest_plasmon_eV": null, "interband_onset_eV": null, "reflectance_percent": {"450 nm": 64, "550 nm": 72, "633 nm": 87, "650 nm": 88}, "permittivity_at_633_nm": {"ε1": -17, "ε2": 5.6}, "interband_ε2": {"0.5 eV": 32, "0.75 eV": 28, "1 eV": 23, "1.25 eV": 17, "1.5 eV": 8.1, "2 eV": 4.7, "3 eV": 7.6, "5 eV": 3.4}, "plasmonic_quality_−ε1/ε2_at_633_nm": 3.0, "colour_CIELAB": {"L*": 89, "a*": 6, "b*": 8, "C*": 10}, "sunlight_absorbed_by_an_opaque_piece_percent": 17, "daylight_through_a_10_nm_film_percent": 39, "width_of_hyperbolic_range_eV": 0.0, "absorption_of_a_small_sphere_in_water_um2_per_um3": {"400 to 700 nm": 20, "700 to 1350 nm": 1.2}, "mean_interband_ε2_from_800_to_2500_nm": 22}, "structure": {"cell": {"a": 8.496, "b": 4.109, "c": 5.962, "beta": 130.07}, "sites": [["Ag", "2a", 0, 0, 0], ["Ag", "4i", 0.2072, 0, 0.6233], ["Zn", "4i", 0.4078, 0, 0.2127]], "relaxed_in": "r²SCAN", "starting_structure": "a calculated one from the Alexandria database"}, "ground_state": {"method": "r²SCAN", "program": "dft", "energy_above_hull_meV_per_atom": 15, "magnetic_order": "none"}, "notes_on_the_results": {"notes": ["The free electrons' plasma energy is 8.72 eV (9.4 at 20° from a, 8.8 along b and 7.9 at 60° from c). The plasmon is given for light polarised in the direction in which the crystal conducts best. That polarisation's ε₁ first rises through zero at 7.57 eV, but with an ε₂ of 2.1 that is too damped to count as a plasmon. With such a loss a zero counts only if its width is under a fifth of its energy, and this one's width is 5.56 eV. That polarisation has no plasmon up to 22 eV.", "Up to 8 eV, the mean ε₂ of the transitions between bands has a local peak of 8.4 at 2.6 eV. For light polarised in the direction in which the crystal conducts best, the ε₂ of the transitions between bands is already over 1 at 0.3 eV, the lowest energy that is looked at, so no onset is given.", "At 633 nm, depending on the polarisation, the reflectance runs from 82 to 90%, a contrast of 8 points.", "The absorption of a small sphere of it in water has no strong, clear peak between 0.5 and 5 eV, but rises to 129 μm² per μm³ by 5 eV. The sphere's plasmon needs ε₁ near −3.5 and a small ε₂.", "From 7.57 eV to 8 eV, the highest that is looked at, ε₁ is negative for one polarisation and positive for another. But to count as hyperbolic it has to be larger in size than ε₂ in both, and no such range is 0.05 eV wide. Within that stretch it comes nearest at 7.69 eV, where ε is −0.10 + 2.4i at 62° from c and 0.08 + 2.1i at 22° from a."]}, "run_times": {"this_property": ["r²SCAN single point with independent-particle optics (5 atoms, 864 k-points, 432-point k-mesh for the optics, 67 bands, k·p interpolation between the k-points): 1.8 min on 4 vCPUs (Intel Xeon)."]}}